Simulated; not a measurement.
{"material": "amorphous SiO₂/largely crystalline HfO₂ with an oxide layer of 75% La and 25% Li", "family": "dipole layers between amorphous silica and largely crystalline hafnia", "design": {"dopant": "La", "codopant": "Li", "share": 25}, "added_cations_1e14_per_cm2": {"La": 5.44, "Li": 1.81}, "method": "Learned potentials made this structure. NEP89 quenched the two films, and PET-MAD relaxed them, and then, with every mass set to 25 u, melted the middle of the stack at 5000 K, held it at 3200 K for 4.5 ps, cooled it to 1400 K in 9 ps and then to 100 K, and relaxed it. r²SCAN at 500 eV (PAW, Γ point, dipole correction) then relaxed it for up to 12 steps, towards 0.12 eV/Å. Atoms tagged 0 stayed where the potentials put them, and those tagged 2 moved as one body. The undoped stacks' and crystalline oxides' values were calculated beforehand in the DFT code, with the same PAW files. A threshold shift is the vacuum step of a blank, which is the same stack with a layer of HfO₂, less this stack's.", "check_against_measurements": "This method missed its check: for six elements, differences between mean shifts were 0.32 V off, where 0.25 was allowed and predicting no change gives 0.44. That supports a large change's direction, and not its size. The other quantities are unchecked. No measured shift was compared for Li.", "limits": "There is no silicon channel, gate metal or fixed charge, and the layer was put at the interface by hand. The potentials have no explicit long-range electrostatics. PET-MAD's energies favour large dipoles more than r²SCAN's do, so it probably exaggerates differences between layers. The slab's free faces can set its gap. The melt's height is fixed by an assumed volume for each oxide, which the added thickness mostly repeats.", "note": "This is one small glass. Its step scatters from glass to glass by 0.6 to 1.2 V, depending on the layer, so only the mean of many is a prediction. A state's shares are as the DFT code divides it among the atoms, and another division would give other shares.", "zero_of_the_shifts": "The blank only adds HfO₂ to HfO₂, which should shift nothing, yet its vacuum step lies 0.26 ± 0.05 V from that of the stack with no layer, for an unknown cause. So the zero of these shifts is unsure by about that much, and those from the blank were mostly more negative than the measured ones.", "threshold_shift_of_all_cells_V": {"mean": -0.738, "standard_error": 0.068, "cells": 127, "mean_from_the_stack_with_no_layer": -0.471}, "r2SCAN": {"vacuum_step_hafnia_less_silica_eV": -0.654, "slab_gap_eV": 3.852, "highest_filled_state_shares": {"Si": 0.0, "O": 0.94, "Hf": 0.05, "La": 0.0, "Li": 0.0}, "lowest_empty_state_shares": {"Si": 0.03, "O": 0.38, "Hf": 0.03, "La": 0.54, "Li": 0.02}, "threshold_shift_V": -1.368, "largest_force_left_eV_per_angstrom": 0.568, "dopants": {"La": {"effective_coordination_number": 5.58, "oxygen_bond_angstrom": 2.449, "share_of_its_oxygens_on_Si": 0.54, "share_of_its_oxygens_on_Hf": 0.5}, "Li": {"effective_coordination_number": 3.43, "oxygen_bond_angstrom": 1.936, "share_of_its_oxygens_on_Si": 0.43, "share_of_its_oxygens_on_Hf": 0.57}}, "Si_O_Si_bridges": 43, "oxygens_on_one_Si": 10, "O_O_bonds": 0}, "structure_from_the_learned_potentials": {"cell_angstrom": [10.5, 10.5, 29.0], "elements": "Si O Si O Si O Si Si O O O Si O Si O O O Si O O O O Si O Si O O O O Si O O O O O O Si Si Si Si Si O O O O O Si O O O O O O O O O Si O O O Si Si O O O Si O Si O O Si Si O O Hf Hf O O Hf O Hf O O O O Hf Hf O Hf O Hf O O Hf O O O O O Hf O Hf O O O O Hf O O O O Hf O O Hf O O Hf Hf O O Hf O Hf Hf O Hf O O O Hf O O O Hf O O O O O O Hf Hf O O O O La O Li La La O Li O La O O O La La O", "tags": "010100001111110111111101100110010010111010000111100000100001010011010010121221122121122112221112211121211111221211112211122212121221221222121222111111111111111111", "positions_angstrom": [[3.743, 9.258, 7.366], [3.536, 1.039, 10.512], [0.996, 9.025, 6.524], [3.536, 3.645, 10.793], [5.669, 6.847, 7.532], [3.729, 0.395, 7.579], [1.188, 6.043, 6.205], [9.689, 3.949, 5.974], [1.375, 7.168, 10.215], [4.331, 5.295, 12.718], [8.349, 6.286, 13.946], [8.727, 1.01, 9.386], [2.825, 5.827, 14.887], [0.85, 5.891, 11.107], [6.398, 7.084, 8.957], [7.194, 1.883, 13.116], [3.018, 10.324, 12.762], [7.038, 1.572, 11.551], [0.292, 4.754, 10.065], [9.094, 10.101, 10.052], [6.015, 8.289, 16.396], [1.654, 9.685, 10.572], [3.985, 4.706, 6.326], [8.966, 9.893, 12.747], [3.208, 4.184, 12.28], [5.349, 4.508, 5.401], [6.988, 3.467, 7.234], [8.454, 1.98, 10.732], [1.196, 1.49, 11.777], [10.188, 5.199, 8.639], [9.614, 4.097, 7.601], [6.848, 10.467, 11.288], [8.946, 6.193, 8.924], [3.477, 3.138, 6.565], [1.858, 5.097, 12.096], [4.702, 2.614, 8.646], [5.336, 8.592, 14.973], [8.729, 5.519, 12.555], [4.361, 2.394, 10.208], [4.295, 1.884, 7.262], [2.658, 9.045, 13.733], [2.595, 9.152, 6.217], [4.532, 5.652, 7.577], [8.241, 4.316, 5.268], [0.747, 9.041, 8.135], [5.729, 2.354, 11.057], [3.814, 6.42, 13.757], [7.934, 8.043, 10.849], [10.151, 6.354, 12.12], [8.18, 1.117, 6.23], [0.695, 7.567, 5.858], [9.844, 1.242, 8.239], [0.072, 10.287, 6.036], [0.232, 5.026, 5.387], [3.053, 7.654, 12.988], [2.716, 5.594, 5.801], [6.854, 4.629, 6.083], [5.634, 1.477, 6.45], [7.288, 1.22, 8.641], [3.796, 9.245, 14.97], [9.772, 1.103, 6.588], [8.24, 9.544, 11.36], [5.046, 8.304, 7.029], [3.22, 8.6, 8.759], [7.746, 5.607, 11.19], [7.728, 6.711, 9.942], [6.85, 6.189, 6.593], [1.711, 8.572, 9.412], [0.929, 5.877, 7.816], [10.278, 2.436, 5.79], [2.288, 0.434, 11.37], [7.044, 1.832, 7.145], [4.159, 1.496, 19.712], [3.095, 3.175, 21.719], [5.143, 1.455, 17.631], [1.846, 6.667, 23.305], [5.949, 4.921, 23.729], [3.732, 1.511, 16.058], [2.742, 10.201, 19.588], [0.7, 4.918, 23.732], [1.847, 3.169, 23.305], [1.697, 4.942, 19.661], [8.344, 3.168, 21.72], [6.406, 1.54, 15.934], [6.478, 2.992, 18.133], [9.758, 8.417, 22.201], [7.096, 3.169, 23.306], [3.939, 3.502, 17.781], [2.836, 3.18, 19.57], [0.702, 8.418, 23.726], [4.509, 8.421, 22.201], [5.623, 10.171, 21.916], [4.209, 4.845, 20.044], [5.434, 4.863, 18.132], [6.366, 5.054, 16.396], [0.702, 1.42, 23.728], [8.343, 6.672, 21.719], [9.475, 1.456, 20.084], [6.438, 10.386, 18.12], [5.342, 8.597, 18.31], [3.142, 4.923, 23.678], [8.224, 6.646, 19.682], [0.372, 6.666, 21.916], [6.994, 1.44, 20.115], [3.938, 10.042, 17.917], [1.71, 8.438, 19.729], [7.91, 10.276, 19.614], [9.485, 8.44, 19.988], [0.374, 3.17, 21.915], [3.093, 10.168, 21.718], [9.191, 10.39, 18.041], [9.759, 4.917, 22.202], [4.381, 6.704, 18.146], [9.47, 4.88, 20.068], [0.139, 1.427, 18.464], [4.219, 8.502, 20.064], [8.393, 1.423, 23.677], [1.845, 10.168, 23.303], [0.128, 8.421, 18.229], [1.271, 10.243, 17.945], [1.618, 1.425, 19.884], [9.759, 1.42, 22.202], [5.951, 1.419, 23.731], [7.095, 6.67, 23.304], [7.927, 3.125, 19.654], [3.144, 8.419, 23.676], [2.829, 6.686, 19.544], [3.143, 1.421, 23.671], [9.393, 1.526, 15.322], [8.39, 4.92, 23.674], [4.509, 4.921, 22.202], [9.241, 3.132, 18.048], [8.394, 8.42, 23.678], [8.343, 10.171, 21.72], [0.19, 4.959, 18.228], [5.623, 3.17, 21.917], [3.094, 6.67, 21.719], [5.952, 8.422, 23.728], [6.943, 5.096, 19.484], [0.37, 10.168, 21.916], [6.972, 8.263, 19.451], [4.511, 1.419, 22.2], [7.097, 10.17, 23.306], [5.622, 6.672, 21.914], [6.236, 9.678, 14.235], [1.382, 6.745, 17.933], [9.133, 4.015, 12.976], [2.447, 3.659, 15.815], [9.894, 8.426, 16.309], [2.74, 10.294, 16.465], [0.174, 6.858, 14.861], [4.98, 1.252, 14.066], [0.294, 4.806, 16.171], [6.785, 6.274, 15.049], [1.354, 3.049, 17.951], [7.974, 3.335, 15.971], [9.339, 6.554, 18.072], [1.233, 8.982, 14.381], [5.202, 7.109, 14.303], [9.823, 1.796, 12.985], [8.292, 10.073, 15.648], [3.187, 3.085, 13.474]]}, "structure_after_r2SCAN": {"cell_angstrom": [10.5, 10.5, 29.0], "elements": "Si O Si O Si O Si Si O O O Si O Si O O O Si O O O O Si O Si O O O O Si O O O O O O Si Si Si Si Si O O O O O Si O O O O O O O O O Si O O O Si Si O O O Si O Si O O Si Si O O Hf Hf O O Hf O Hf O O O O Hf Hf O Hf O Hf O O Hf O O O O O Hf O Hf O O O O Hf O O O O Hf O O Hf O O Hf Hf O O Hf O Hf Hf O Hf O O O Hf O O O Hf O O O O O O Hf Hf O O O O La O Li La La O Li O La O O O La La O", "tags": "010100001111110111111101100110010010111010000111100000100001010011010010121221122121122112221112211121211111221211112211122212121221221222121222111111111111111111", "positions_angstrom": [[3.743, 9.258, 7.366], [3.371, 1.371, 10.442], [0.996, 9.025, 6.524], [3.733, 4.002, 10.624], [5.669, 6.847, 7.532], [3.729, 0.395, 7.579], [1.188, 6.043, 6.205], [9.689, 3.949, 5.974], [1.271, 7.314, 10.201], [4.261, 5.868, 12.409], [8.059, 6.336, 13.708], [8.729, 0.992, 9.378], [3.04, 6.098, 14.815], [0.749, 6.029, 11.042], [6.398, 7.084, 8.957], [7.348, 1.877, 13.086], [3.046, 10.609, 12.605], [7.078, 1.558, 11.538], [0.294, 4.798, 10.065], [9.066, 10.047, 9.984], [5.911, 8.812, 16.099], [1.657, 9.86, 10.49], [3.985, 4.706, 6.326], [8.975, 9.75, 12.682], [3.274, 4.628, 12.041], [5.349, 4.508, 5.401], [6.988, 3.467, 7.234], [8.479, 1.961, 10.713], [1.043, 1.63, 11.744], [10.188, 5.199, 8.639], [9.614, 4.097, 7.601], [6.864, 10.471, 11.237], [8.946, 6.193, 8.924], [3.477, 3.138, 6.565], [1.82, 5.348, 12.006], [4.702, 2.614, 8.646], [5.119, 9.106, 14.734], [8.631, 5.518, 12.419], [4.381, 2.585, 10.202], [4.295, 1.884, 7.262], [2.473, 9.494, 13.671], [2.595, 9.152, 6.217], [4.532, 5.652, 7.577], [8.241, 4.316, 5.268], [0.747, 9.041, 8.135], [5.708, 2.362, 11.135], [3.717, 6.855, 13.588], [7.892, 7.994, 10.839], [9.998, 6.428, 12.007], [8.18, 1.117, 6.23], [0.695, 7.567, 5.858], [9.844, 1.242, 8.239], [0.072, 10.287, 6.036], [0.232, 5.026, 5.387], [2.61, 7.979, 13.048], [2.716, 5.594, 5.801], [6.854, 4.629, 6.083], [5.634, 1.477, 6.45], [7.288, 1.22, 8.641], [3.55, 9.581, 14.926], [9.772, 1.103, 6.588], [8.216, 9.502, 11.292], [5.046, 8.304, 7.029], [3.22, 8.6, 8.759], [7.66, 5.512, 11.067], [7.704, 6.69, 9.902], [6.85, 6.189, 6.593], [1.71, 8.674, 9.41], [0.929, 5.877, 7.816], [10.278, 2.436, 5.79], [2.196, 0.656, 11.282], [7.044, 1.832, 7.145], [3.697, 2.27, 19.26], [2.646, 3.965, 21.188], [4.722, 2.205, 17.263], [1.397, 7.457, 22.774], [5.5, 5.712, 23.198], [3.367, 2.119, 15.662], [2.253, 11.015, 19.083], [0.25, 5.708, 23.201], [1.397, 3.959, 22.774], [1.238, 5.75, 19.149], [7.895, 3.959, 21.189], [6.105, 2.365, 15.587], [5.895, 3.763, 17.841], [9.309, 9.207, 21.67], [6.647, 3.96, 22.775], [3.459, 4.227, 17.272], [2.351, 3.972, 19.046], [0.252, 9.208, 23.195], [4.059, 9.211, 21.67], [5.174, 10.961, 21.385], [3.748, 5.648, 19.502], [5.0, 5.605, 17.565], [6.095, 5.648, 15.924], [0.252, 2.21, 23.197], [7.894, 7.462, 21.188], [9.001, 2.28, 19.475], [6.067, 11.106, 17.553], [4.909, 9.32, 17.896], [2.693, 5.713, 23.146], [7.774, 7.43, 19.162], [-0.077, 7.456, 21.385], [6.512, 2.188, 19.625], [3.549, 10.786, 17.521], [1.262, 9.219, 19.225], [7.454, 11.06, 19.184], [9.066, 9.174, 19.517], [-0.075, 3.96, 21.384], [2.643, 10.959, 21.187], [8.788, 11.016, 17.673], [9.31, 5.708, 21.671], [3.958, 7.491, 17.614], [9.021, 5.702, 19.546], [-0.374, 2.208, 17.735], [3.77, 9.217, 19.578], [7.944, 2.213, 23.146], [1.396, 10.958, 22.772], [-0.305, 9.226, 17.773], [0.848, 10.994, 17.402], [1.145, 2.223, 19.252], [9.31, 2.21, 21.671], [5.501, 2.21, 23.2], [6.645, 7.46, 22.773], [7.458, 3.916, 19.144], [2.694, 9.21, 23.145], [2.404, 7.461, 19.014], [2.694, 2.211, 23.14], [9.539, 2.164, 15.536], [7.941, 5.711, 23.143], [4.059, 5.711, 21.671], [8.751, 4.021, 17.532], [7.945, 9.21, 23.146], [7.894, 10.961, 21.189], [-0.262, 5.775, 17.721], [5.173, 3.96, 21.386], [2.644, 7.46, 21.188], [5.502, 9.212, 23.197], [6.48, 5.933, 18.926], [-0.079, 10.959, 21.385], [6.518, 9.077, 19.061], [4.061, 2.21, 21.669], [6.648, 10.96, 22.776], [5.173, 7.462, 21.383], [5.892, 10.265, 13.989], [0.935, 7.554, 17.38], [9.068, 4.06, 12.957], [1.986, 4.173, 15.352], [9.373, 9.257, 15.826], [2.303, 10.948, 16.073], [-0.352, 7.748, 14.479], [4.782, 1.862, 13.816], [-0.227, 5.615, 15.642], [6.603, 6.935, 14.762], [0.867, 3.896, 17.44], [7.922, 4.237, 15.326], [8.883, 7.369, 17.535], [1.024, 9.85, 14.201], [5.072, 7.709, 13.916], [9.832, 1.658, 13.146], [7.65, 10.867, 15.596], [3.218, 3.534, 13.201]]}, "run_times": ["melt and quench of 2 cells with the learned potential PET-MAD, 64 runs (162 atoms): 2,010 to 5,324 s each on 4 vCPUs (AMD EPYC, Intel Xeon).", "r²SCAN relaxation, 127 runs (162 atoms): 122 to 1,111 s each on 16 vCPUs (AMD EPYC, Intel Xeon).", "HSE06 single point, 4 runs (162 atoms): 418 to 564 s each on 16 vCPUs (AMD EPYC)."]}